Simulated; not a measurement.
{"formula": "TiMn6Ge6", "space_group": "P6/mmm", "property": "Bader charges", "method": {"name": "r²SCAN, with Bader's analysis of the density", "program": "our DFT code", "known_error": "In our tests on over 100 crystals, our DFT code's and VASP's mean charges of an element differed by 0.01 e in the median, and by about 0.3 e at most, in perchlorates, where our DFT code's match a calculation with all the electrons."}, "notes": ["Sites are numbered by element in the order of the structure's list, and are given only where an element's atoms differ by 0.05 e or more.", "A Bader charge is not an oxidation state: in a salt it's usually smaller, and in an alloy it also counts how the atoms share the space.", "Our own script averages the atoms' charges, and gives any maximum of the density on a bond between two like atoms of a non-metal or metalloid to those atoms.", "Electrons between the atoms, as in an electride, count as an atom's unless the density has a maximum there.", "The remaining notes are on the crystal's structure and ground state.", "r²SCAN can give a metal moments that are too large, or that the real one lacks, and can choose the wrong order."], "structure": {"cell": {"a": 5.073, "c": 8.111}, "sites": [["Ti", "1a", 0, 0, 0], ["Mn", "6i", 0.5, 0, 0.2497], ["Ge", "2c", "1/3", "2/3", 0], ["Ge", "2d", "1/3", "2/3", 0.5], ["Ge", "2e", 0, 0, 0.3291]], "relaxed_in": "r²SCAN", "starting_structure": "a calculated one, made by putting other elements into a structure from the Materials Project or the Crystallography Open Database and relaxing it with the learned potential PET-OMat"}, "values": {"mean_charges_e": {"Ti": 1.36, "Mn": 0.27, "Ge": -0.5}, "charges_of_unlike_sites_e": {"Ge1": -0.78, "Ge2": -0.24, "Ge3": -0.48}, "mean_basin_volumes_Å3": {"Ti": 11.3, "Mn": 11.2, "Ge": 17.0}}, "ground_state": {"method": "r²SCAN", "program": "our DFT code", "energy_above_hull_meV_per_atom": 31, "magnetic_order": "ferrimagnetic"}, "run_times": {"this_property": ["Our DFT code, r²SCAN single point with Bader charges (13 atoms, 600 k-points, spin-polarised): 29 s on 16 vCPUs (AMD EPYC)."]}}